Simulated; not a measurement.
{"formula": "Ta2CSeS", "space_group": "P3m1", "property": "band gap", "method": {"name": "HSE06, without phonons or spin–orbit coupling, but for the values that name the coupling", "program": "dft", "known_error": "In our tests HSE06 closed several narrow gaps, of up to 0.3 eV, and an optical one of 0.75 eV. A zero can also be false where the real crystal has a lower symmetry."}, "notes": ["The calculation keeps the crystal's symmetry, so it could miss a gap that needs orbitals or charges to order, or atoms to pair."], "values": {"band_gap_eV": 0.0, "band_gap_with_spin_orbit_eV": 0.0}, "structure": {"cell": {"a": 3.294, "c": 8.833}, "sites": [["Ta", "1a", 0, 0, 0], ["Ta", "1b", "1/3", "2/3", 0.2635], ["C", "1c", "2/3", "1/3", 0.1338], ["Se", "1a", 0, 0, 0.4661], ["S", "1b", "1/3", "2/3", 0.8188]], "relaxed_in": "r²SCAN+rVV10", "starting_structure": "a calculated one from the Open Quantum Materials Database"}, "ground_state": {"method": "r²SCAN+rVV10", "program": "dft", "energy_above_hull_meV_per_atom": 6, "band_gap_eV": 0.0, "band_gap_with_spin_orbit_eV": 0.0, "magnetic_order": "none"}, "notes_on_the_results": {"notes": ["When HSE06 is made self-consistent with spin–orbit coupling, there is still no gap."]}, "run_times": {"this_property": ["HSE06 single point with band energies (5 atoms, 192 k-points, bands at 7 k-points): 53 s on 16 vCPUs (AMD EPYC).", "HSE06 single point (5 atoms, 192 k-points): 22 s on 16 vCPUs (AMD EPYC).", "r²SCAN+SOC single point with band energies (5 atoms, 400 k-points, with a search for the band edges over many further k-points): 17 s on 16 vCPUs (AMD EPYC).", "HSE06+SOC single point with band energies (5 atoms, 192 k-points, bands at 4 k-points): 2.8 min on 16 vCPUs (AMD EPYC).", "r²SCAN single point, 2 runs (5 atoms): 6 s (144 k-points) and 15 s (1,125 k-points) on 4 vCPUs (AMD EPYC).", "r²SCAN single point with band energies (5 atoms, 576 k-points, bands at 323 k-points): 20 s on 4 vCPUs (AMD EPYC).", "Together these used 72 vCPU-minutes."]}}